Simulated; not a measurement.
{"formula": "Hf3TiN4", "space_group": "Pm-3m", "property": "barrier to an atom's migration", "of": {"atom": "N", "mechanism": "vacancy", "path": "the easiest"}, "method": {"name": "r²SCAN in a supercell, on paths from nudged elastic bands in the learned potential PET-OMat", "program": "The DFT code, with UPET 0.3.1 and ASE 3.30 for the paths"}, "notes": ["Those differ slightly, which adds to the error of any difference between the runs, and can by itself fail a check.", "The barrier is the least energy, above the lowest form of one isolated vacancy, at which the hops that were found join into an endless path. The energy to make the vacancy, its binding to other defects, and zero-point motion are left out.", "The supercell has 64 atoms and repeats every 8.9 Å, with the crystal's lattice held. The vacancy is neutral, since the crystal is a metal.", "The potential's own values and the size corrections come from structures that the learned potential PET-OMat relaxed and DFT didn't. The potential was trained on PBE.", "Each energy has its own size correction, for the strain between the defect and its periodic copies, which the potential finds in a cell of 256 atoms.", "PET-OMat takes no spins as input, and learned mostly from parallel ones.", "An element's sites are numbered in the order in which the structure lists them.", "Fixed settings of the search for hops, unless a run says otherwise: BFGS relaxes the defect's forms to 0.015 eV/Å or for 150 steps, whichever comes first. A band starts with 5 to 9 images between its ends, and has springs of 1 eV/Å² and the improved tangent. FIRE moves it to 0.3 eV/Å or for 25 steps, and then, with its top image climbing and looser limits for the others, to 0.04 eV/Å or for 80 steps. A band that passes a resting place is split there. A top image that hasn't settled is then moved on its own, by BFGS. A hop is given up if its ends relax to other places, if over 0.12 eV/Å is left on its top image, or if an atom jumps over 2.2 Å between images. In a larger cell BFGS relaxes each form and saddle to 0.01 eV/Å or for 110 steps, with a saddle kept from moving along its band. Any band still running 120 minutes into the search is stopped, and so is any relaxation at 180 minutes.", "Fixed settings of DFT's correction of a hop: it takes up to 10 quasi-Newton steps, which start from the potential's force constants and move no atom over 0.2 Å. They end once the next is predicted to change the energy by under 0.02 eV, or 0.06 after the last that is allowed, and that change is added. A saddle whose first forces reach 0.15 eV/Å (rms) is also tested by a step off it, if any step is left.", "The values leave out spin–orbit coupling."], "caution": "Some of these results are doubtful; see the notes after them.", "structure": {"cell": {"a": 4.469}, "sites": [["Hf", "3c", 0, 0.5, 0.5], ["Ti", "1a", 0, 0, 0], ["N", "1b", 0.5, 0.5, 0.5], ["N", "3d", 0.5, 0, 0]], "relaxed_in": "r²SCAN", "starting_structure": "an ordered model of a disordered alloy, made by putting other elements into a structure from the Materials Project or the Crystallography Open Database and relaxing it with the learned potential PET-OMat"}, "values": {"barrier_eV": 2.78, "path_crosses_the_crystal": "in all three directions", "hops_calculated_in_DFT": [{"between": "N2 and N2", "length_Å": 3.16, "direction": "along ⟨110⟩", "saddle_above_the_lowest_form_eV": 2.78}], "neighbours_of_the_moving_atom": {"at_the_limiting_saddle": "1 Ti at 1.82 Å and 2 Hf at 1.97 to 2.18 Å", "nearest_other_atom_there": "Hf at 2.39 Å", "nearest_Ti_there_had_they_not_moved": "1.55 Å", "nearest_Ti_when_it_is_on_its_lattice_site": "2 at 2.23 Å"}, "size_correction_in_the_barrier_eV": -0.13, "by_the_learned_potential_alone": {"barrier_eV": 2.86, "energies_along_the_limiting_hop_without_size_correction_eV": [0.0, 0.94, 2.47, 2.99, 2.5, 0.96, 0.0], "limiting_hop_bows_by_Å": 0.1}}, "ground_state": {"method": "r²SCAN", "program": "dft", "energy_above_hull_meV_per_atom": 42, "magnetic_order": "antiferromagnetic"}, "notes_on_the_results": {"notes": ["As the potential relaxes it, without DFT, the vacancy is lowest at N2. It is 0.37 eV higher at N1.", "The supercell's net moment is 0.1 μB with the vacancy at rest, and 0.0 at the saddle. Each was started from one pattern of spins, and other states of the spins or orbitals, which weren't searched, could shift the barrier.", "On the potential's vacancy and saddle, r²SCAN found forces of 0.14 eV/Å (rms). Relaxing them in r²SCAN moved atoms by up to 0.40 Å. That took 1 step for the vacancy and 10 steps for the saddle.", "In the supercell the potential has 2.99 eV for the saddle that limits its own easiest path, and on the same structures, with no atom moved, a second potential, MACE-MPA-0, has 2.83 eV.", "The search follows a limited number of forms and hops, and can miss a lower path. Of 5 candidate hops, 1 was followed to a saddle.", "The remaining notes are on the crystal's structure and ground state.", "Only some starts reach its moments, and DFT often gives such a metal moments that the real one lacks, so this one's may not be real.", "Relaxing the crystal in its magnetic order failed or led to another order, so its structure is not its own minimum."]}, "run_times": {"this_property": ["The learned potential PET-OMat, relaxations and nudged elastic bands for a vacancy's hops (63 atoms, at least 1 path, minima and saddles relaxed again with 255 atoms): 57 s on 16 vCPUs (Intel Xeon).", "The learned potential PET-OMat, finite-difference Hessian to precondition DFT's steps, 2 runs (63 atoms): 34 s each on 4 vCPUs (AMD EPYC).", "r²SCAN single point, 2 runs (63 atoms, 5×5×5 k-mesh, spin-polarised): 1.8 to 2.0 min each on 16 vCPUs (AMD EPYC).", "r²SCAN single point, 9 runs (63 atoms, 5×5×5 k-mesh, spin-polarised): 9.0 to 11 min each on 32 vCPUs (AMD EPYC), summing to 87 min.", "r²SCAN single point, 3 runs (63 atoms, 5×5×5 k-mesh, spin-polarised): 83 min to 2.1 h each on 32 vCPUs (AMD EPYC), summing to 5.4 h.", "Together these used 221 vCPU-hours."]}}